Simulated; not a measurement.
{"formula": "Cs4La3USe8", "space_group": "R-3m", "property": "altermagnetism and spin splitting", "method": {"name": "r²SCAN+rVV10", "program": "dft", "known_error": "Its classing of a given order agreed with a second analysis for all 137 antiferromagnets in our tests, so it is as sure as the calculated order and structure."}, "notes": ["These values belong to the calculated collinear order, which may well not be the real one, and another order would have others.", "The values leave out spin–orbit coupling.", "The remaining notes are on the crystal's structure and ground state.", "A partly filled 5f shell has several states in r²SCAN, and a calculation can end in one that is up to 0.1 eV per atom above the lowest, with another gap and another ranking of the magnetic orders.", "The moments on uranium are the spins alone, without the orbital moment, which opposes the spin and is usually as large or larger. The real moments on uranium, and their order, may be quite different, or they may vanish.", "r²SCAN puts the filled 5f levels of uranium too high and the empty ones too low, so the real gap may be much wider than r²SCAN's.", "The ground state's band edges weren't searched for again with spin–orbit coupling, so its gap with that may be too wide. The ground state's two gaps alone don't show whether spin–orbit coupling has inverted the bands.", "With spin–orbit coupling a gap in r²SCAN+rVV10 is usually too narrow, unless the bands are inverted, so it needn't be nearer the real one than the gap without.", "r²SCAN+rVV10 can choose the wrong magnetic order, or give one to a crystal that really has none."], "caution": "The crystal's structure or ground state is in some doubt; see the notes after the results.", "values": {"is_altermagnet": false, "largest_spin_moment_within_a_sphere_μB": 2.73}, "structure": {"cell": {"a": 8.864, "c": 24.965}, "sites": [["Cs", "3a", 0, 0, 0], ["Cs", "9e", 0.5, 0, 0], ["La", "9d", 0.5, 0, 0.5], ["U", "3b", 0, 0, 0.5], ["Se", "6c", 0, 0, 0.2313], ["Se", "18h", 0.1645, 0.8355, 0.5641]], "relaxed_in": "r²SCAN+rVV10", "starting_structure": "a calculated one from the Alexandria database"}, "ground_state": {"method": "r²SCAN+rVV10", "program": "dft", "energy_above_hull_meV_per_atom": 1, "magnetic_order": "antiferromagnetic", "kind_of_order_is_decided_in_this_method": false}, "notes_on_the_results": {"notes": ["In the calculated order, spins are opposed in 2/3 of the U–U pairs at 8.86 Å and in 2/3 at 9.77 Å. The real crystal's pattern can be another.", "It isn't an altermagnet, since a translation takes one spin's atoms to the other's, which makes the two spins' bands the same at every k-point. None of the orders that were searched is one.", "The remaining notes are on the crystal's structure and ground state.", "The magnetic order is undecided, since the orders that were compared may have ended in different structures or states."]}}